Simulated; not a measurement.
{"formula": "PdCu4Ga", "space_group": "P-3m1", "property": "electric field gradients and quadrupole couplings", "method": {"name": "r²SCAN", "program": "dft", "known_error": "In our tests on 74 crystals, 83 quadrupole couplings of various elements lay typically 10% from the measured ones, and within 25% four times in five, though small ones can be far off."}, "caution": "Some of these results are doubtful; see the notes after them.", "values": {"sites": null}, "structure": {"cell": {"a": 4.147, "c": 5.055}, "sites": [["Pd", "1a", 0, 0, 0], ["Cu", "2d", "1/3", "2/3", 0.1909], ["Cu", "2d", "1/3", "2/3", 0.687], ["Ga", "1b", 0, 0, 0.5]], "relaxed_in": "r²SCAN", "starting_structure": "a calculated one from the Alexandria database"}, "ground_state": {"method": "r²SCAN", "program": "dft", "energy_above_hull_meV_per_atom": 83, "magnetic_order": "none"}, "notes_on_the_results": {"notes": ["The gradients are for atoms at rest. Vzz is the tensor's principal value of largest size, in 10²¹ V/m², and η its asymmetry. C_Q is the size of eQVzz/h, for ⁶³Cu, which has spin 3/2 and Q = −220 mb (Stone, IAEA, INDC(NDS)-0833, 2021). A site's number counts its element's sites in the structure's order. None is given as a value, since a gradient at Cu didn't settle.", "At Cu1, Vzz = +0.89 along c (towards a neighbouring Cu) and η = 0, so ⁶³Cu has C_Q = 4.74 MHz and its NQR line at 2.37 MHz. A coarser mesh of k-points changes it by 9%.", "The gradient at Cu2 didn't settle, since its Vzz of about −0.36 changes by 0.09 on a coarser mesh of k-points.", "By Löwdin's projections, Cu1's d orbitals hold 9.78 electrons, and dxy + dx²−y² − (dxz + dyz)/2 − dz² is −0.01, with z along the axis of Vzz. These counts move charge from anions to cations, so they compare only between sites with like neighbours, and to about 0.03 electron. A positive imbalance makes Vzz more positive, but uneven p orbitals, which aren't counted, often outweigh it.", "Vzz at other sites: Pd +0.80, Ga −5.14.", "At another element's site that isn't called unsure, a coarser mesh of k-points may change the gradient by up to a quarter, or by 0.04 × 10²¹ V/m² where it is small."]}, "run_times": {"this_property": ["r²SCAN single point with electric field gradients (6 atoms, 6,174 k-points): 16 s on 16 vCPUs (AMD EPYC).", "r²SCAN single point with electric field gradients (6 atoms, 2,250 k-points): 19 s on 4 vCPUs (AMD EPYC).", "r²SCAN single point (6 atoms, 1,152 k-points): 22 s on 4 vCPUs (Intel Xeon).", "Together these used 7.0 vCPU-minutes."]}}